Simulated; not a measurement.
{"what": "The least recoil energy that knocks WF off a surface, as in sputtering and in the ion step of plasma atomic layer etching", "surface": "bare W(110), then modified (added F: 4 in the cell, or 4.7 per nm²)", "kick": "It's given to the group WF, led by its W, with ligands that it shared with its neighbours, along the outward normal. All its atoms get the same velocity, whereas a real collision usually hits one. Of a recoil of the W alone, only 91% would be the motion of the group as a whole, so its threshold could be quite different.", "series": "Other records change the material, its ending, the modifier, its coverage, the kicked atoms or the angle.", "method": "Born–Oppenheimer molecular dynamics in plane-wave PAW DFT, with r²SCAN in VASP, a cutoff of 400 eV and no dipole correction. It has a shifted 2×2 mesh, Gaussian smearing of 0.2 eV, whose free energy it follows, and the PAW files F and W.", "search": "The kicked atoms are given one common velocity, and the rest start still, at 0 K. Velocity Verlet moves them on VASP's forces, with no thermostat and a time step that keeps each move under about 0.1 Å. As bonds stretch, the electrons are solved again from spin-polarised starts, and a lower state is taken. A trial near the threshold then goes back to about where that state became the lower. The energy that it still gains is added to the outward motion of the kicked atoms and their ligands. A trial ends once the leading atom has turned back, or has come clear, with whatever it carries, by 2.5 Å more than the covalent radii's sum and at least 4 Å, or by 0.8 Å less once it's over the whole slab and pulled by under 0.2 eV/Å. One that does neither in 1.6 ps or 700 steps, or that nears the slab's next image, counts as not leaving. One that is clear counts as leaving if it has energy to spare. That is its kinetic energy along the normal, less the binding that remains and the numerical drift of the total energy, of which a hot molecule, or one with atoms that weren't kicked, is charged only its rise's share. The binding comes from the slab and the fragment calculated apart, each neutral and as it stands. Kicks are tried until one that takes it off and one that doesn't lie within 6%. That assumes that a stronger kick never does less, which can fail where the atom runs into others or can take them with it. Where that seemed likely, a weaker kick was tried too.", "limits": "This is one site and one direction, and counts only the first flight. What leaves is taken to be neutral, and the electrons stay in their lowest state that was found. Their total spin is free to change, which a real flight may be too quick for, and would then cost more. There are no vibrations, which would spread the threshold, and no spin–orbit coupling, which would lower it for a heavy open-shell atom. It isn't the ion energy at which sputtering begins, since an ion passes on only part of its energy, and that has to be turned outwards.", "check_against_measurements": "Three thresholds in r²SCAN were checked against electron-beam damage. A threshold's largest part is the energy to free an atom, which was checked by 24 elements' cohesive energies, without zero-point or spin–orbit terms. In r²SCAN those are a mean of 0.36 eV (6%) off, and the differences between elements 0.51 eV (25%), of which 94% have the right sign. The three thresholds meet the marks that were set beforehand, but those differences miss theirs, of 20%, so a comparison between elemental solids is rough. W's own cohesive energy is 8.06 eV, 9.4% under the measured one (Kittel, 2005). Its bonds to other elements weren't checked.", "slab": "W₆₀F₄, over 85 Å². The slab was cut from the bulk crystal, with 5 atomic layers. The lowest 2 are held at the bulk's places. The modified layer is the lowest, in r²SCAN+rVV10 in our DFT code, of those that learned potentials proposed after 7,363 trial structures. A plasma leaves a layer that is less ordered, and often thicker. Its lattice is r²SCAN+rVV10's, from our DFT code. Its free atoms were relaxed in r²SCAN in VASP, to a largest force of 0.04 eV/Å.", "threshold_in_r²SCAN": {"eV": 11.4, "between_eV": [11.14, 11.75], "found": "as the middle of those two kicks, to within 2.7%", "the_W_leaves_just_above_it_as": "WF", "ratio_to_the_frozen_removal_energy": 1.16}, "the_kicked_atoms": {"about": "In r²SCAN, before the kick. Bonds are judged by distance, up to 1.25 times the covalent radii's sum, but none is counted between a compound's cations, and only one for an H on a non-metal. Bader's charges scatter by about 0.1 e between like atoms.", "kicked_mass_Da": 202.8, "depth_of_the_W_under_the_highest_atom_Å": 1.52, "bonds_to_the_rest_Å": {"W–W": [2.6, 2.64, 2.68, 2.74, 2.85, 2.99, 3.08, 3.2, 3.22, 3.24], "W–F": [2.48], "F–W": [2.1]}, "bonds_within_the_group_Å": {"W–F": [2.13]}, "in_the_way": "Going straight, a kicked W would pass 2.05 Å from F 60. They're 2.48 Å apart at rest, and their covalent radii sum to 2.19.", "Bader_charges_e": {"the_kicked_W": 0.32, "the_whole_group": -0.36, "mean_of_the_atoms_that_hold_it": {"F": -0.71, "W": 0.13}}}, "frozen_removal_energy": {"about": "The energy to take the kicked atoms far away with every atom frozen, theirs and the slab's, as single points on the r²SCAN structure. The slab and the free atoms are each neutral, and each the lowest that a few starting spins led to. The other methods start from r²SCAN's electronic states, and only rVV10 has long-range dispersion. Nothing relaxes, so it's more than a desorption energy.", "eV": {"r²SCAN": 9.85, "r²SCAN+rVV10": 10.33, "PBEsol": 10.99, "RPBE": 8.66}, "the_methods": "agree that it costs energy", "spread_eV": 2.33, "spread_%_of_r²SCAN's": 23.7, "moments_in_r²SCAN_μB": {"free WF": 5, "the slab that is left": 0.0}}, "trials_in_r²SCAN": [{"kick_eV": 11.14, "outcome": "the W turned back", "after_fs": 476, "steps_calculated": 153, "highest_rise_of_the_group's_centre_Å": 3.89, "gained_by_changes_of_spin_state_eV": 0.02, "drift_of_the_total_energy_%_of_the_kick": -0.1}, {"kick_eV": 11.75, "outcome": "WF leaves", "after_fs": 283, "steps_calculated": 95, "highest_rise_of_the_group's_centre_Å": 4.33, "kinetic_energy_along_the_normal_eV": 0.4, "binding_that_remains_eV": 0.19, "spare_eV": 0.2, "gained_by_changes_of_spin_state_eV": 0.02, "drift_of_the_total_energy_%_of_the_kick": 0.1}, {"kick_eV": 12.4, "outcome": "WF leaves", "after_fs": 250, "steps_calculated": 86, "highest_rise_of_the_group's_centre_Å": 4.51, "kinetic_energy_along_the_normal_eV": 0.98, "binding_that_remains_eV": 0.17, "spare_eV": 0.82, "gained_by_changes_of_spin_state_eV": 0.03, "drift_of_the_total_energy_%_of_the_kick": 0.0}, {"kick_eV": 14.09, "outcome": "WF leaves", "after_fs": 202, "steps_calculated": 74, "highest_rise_of_the_group's_centre_Å": 4.68, "kinetic_energy_along_the_normal_eV": 2.71, "binding_that_remains_eV": 0.19, "spare_eV": 2.51, "gained_by_changes_of_spin_state_eV": 0.04, "drift_of_the_total_energy_%_of_the_kick": 0.0}], "the_slowest_flight_that_left": {"about": "In r²SCAN, after the kick of 11.75 eV. The rise, the kinetic energy and the pull are along the normal, for the centre of mass of the kicked atoms with any ligands that hung on them, less any that have broken away. Their moment is that within the PAW spheres, which hold only part of it.", "columns": ["fs", "rise_Å", "kinetic_energy_eV", "the_cell's_potential_energy_eV", "pull_back_eV_per_Å", "moment_μB"], "rows": [[16.11, 0.53, 10.47, 1.21, 3.91, 0.0], [33.52, 1.05, 8.29, 3.07, 4.19, 0.0], [51.32, 1.52, 6.57, 4.53, 3.54, 1.5], [74.58, 2.05, 4.64, 6.17, 3.45, 2.78], [98.11, 2.5, 3.21, 7.15, 2.85, 3.12], [132.54, 3.03, 1.89, 8.55, 2.18, 3.57], [175.04, 3.52, 1.01, 9.61, 1.36, 3.69], [233.88, 4.01, 0.52, 9.83, 0.55, 3.88]], "hardest_pull_eV_per_Å": 4.29, "at_a_rise_of_Å": 0.7, "as_WF_comes_clear": {"angle_from_the_normal_deg": 39, "kinetic_energy_of_its_sideways_motion_eV": 0.26, "kinetic_energy_of_its_rotation_and_vibration_eV": 0.28, "kinetic_energy_of_the_slab_eV": 1.02, "largest_move_of_an_atom_of_the_slab_Å": 0.29}}, "tests_of_the_method": {"The frozen removal energy in r²SCAN on a shifted 4×4 mesh": {"eV": 9.91, "difference_eV": 0.06, "difference_%": 0.6}}, "structure": {"about": "In Å, with atoms counted from 0.", "cell": [[10.485, 0.0, 0.0], [-3.813, 8.088, 0.0], [0.0, 0.0, 24.5]], "symbols": ["W", "W", "W", "W", "W", "W", "W", "W", "W", "W", "W", "W", "W", "W", "W", "W", "W", "W", "W", "W", "W", "W", "W", "W", "W", "W", "W", "W", "W", "W", "W", "W", "W", "W", "W", "W", "W", "W", "W", "W", "W", "W", "W", "W", "W", "W", "W", "W", "W", "W", "W", "W", "W", "W", "W", "W", "W", "W", "W", "W", "F", "F", "F", "F"], "positions": [[-0.477, 4.718, 2.0], [0.0, 7.414, 2.0], [1.43, 0.674, 2.0], [1.906, 3.37, 2.0], [2.383, 6.066, 2.0], [4.289, 2.022, 2.0], [4.766, 4.718, 2.0], [5.242, 7.414, 2.0], [6.672, 0.674, 2.0], [7.149, 3.37, 2.0], [-2.86, 6.066, 2.0], [-0.953, 2.022, 2.0], [0.953, 5.392, 4.235], [5.242, 0.0, 4.235], [2.86, 1.348, 4.235], [3.336, 4.044, 4.235], [3.813, 6.74, 4.235], [5.719, 2.696, 4.235], [6.196, 5.392, 4.235], [0.0, 0.0, 4.235], [8.102, 1.348, 4.235], [-1.906, 4.044, 4.235], [-1.43, 6.74, 4.235], [0.477, 2.696, 4.235], [2.392, 6.064, 6.458], [6.666, 0.677, 6.458], [4.289, 2.026, 6.474], [4.765, 4.714, 6.478], [5.25, 7.412, 6.468], [7.152, 3.374, 6.466], [-2.867, 6.068, 6.468], [1.431, 0.678, 6.478], [-0.956, 2.018, 6.466], [-0.47, 4.715, 6.458], [-0.009, 7.416, 6.458], [1.906, 3.366, 6.474], [3.821, 6.733, 8.686], [8.106, 1.333, 8.684], [5.716, 2.706, 8.73], [6.184, 5.398, 8.729], [0.012, -0.005, 8.729], [-1.911, 4.059, 8.684], [-1.438, 6.747, 8.687], [2.861, 1.346, 8.746], [0.48, 2.686, 8.73], [0.956, 5.401, 8.674], [5.239, -0.009, 8.674], [3.335, 4.046, 8.746], [5.225, 7.391, 10.868], [-1.059, 2.088, 10.835], [7.254, 3.304, 10.834], [-2.842, 6.09, 10.868], [1.527, 0.583, 10.938], [-0.431, 4.707, 10.811], [-0.006, 7.429, 10.827], [4.412, 1.97, 10.879], [1.783, 3.422, 10.879], [2.389, 6.052, 10.827], [6.627, 0.685, 10.811], [4.668, 4.81, 10.937], [9.97, 0.717, 12.334], [11.015, 11.442, 12.453], [6.712, 4.676, 12.333], [1.853, 2.04, 12.453]], "held_atoms": [0, 1, 2, 3, 4, 5, 6, 7, 8, 9, 10, 11, 12, 13, 14, 15, 16, 17, 18, 19, 20, 21, 22, 23], "kicked_atoms": [52, 63], "direction_of_the_kick": [0, 0, 1], "moves_of_over_0.2_Å_by_the_end_of_the_trial_at_11.75_eV": {"W 48": [-0.25, 0.02, 0.08], "W 51": [0.16, -0.12, 0.07], "W 52": [0.99, 0.42, 4.52], "W 58": [-0.1, 0.0, 0.19], "F 60": [0.18, -0.21, -0.09], "F 63": [-0.08, -2.74, 2.42]}}, "run_times": ["r²SCAN relaxation in VASP (64 atoms): 1,545 s on 32 vCPUs (AMD EPYC).", "single point in VASP (r²SCAN), 7 runs (62 to 64 atoms): 215 to 1,249 s each on 32 vCPUs (AMD EPYC, Intel Xeon).", "single points of a free atom or molecule in VASP, in several spin states (r²SCAN), 4 runs (2 atoms): 211 to 243 s each on 16 vCPUs (AMD EPYC, Intel Xeon).", "a leg of a r²SCAN trajectory in VASP, 16 runs (64 atoms): 1,579 to 5,886 s each on 32 vCPUs (AMD EPYC, Intel Xeon).", "single points in VASP (r²SCAN, r²SCAN+rVV10, PBEsol, RPBE), 2 runs (62 to 64 atoms): 426 to 455 s each on 32 vCPUs (Intel Xeon).", "single points of a free atom or molecule in VASP, in several spin states (r²SCAN, r²SCAN+rVV10, PBEsol, RPBE) (2 atoms): 444 s on 16 vCPUs (AMD EPYC).", "r²SCAN single point in VASP, with Bader's charges by critic2 (64 atoms): 350 s on 32 vCPUs (AMD EPYC)."]}